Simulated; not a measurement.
{"formula": "YbAuIn", "space_group": "P-62m", "property": "electric field gradients and quadrupole couplings", "method": {"name": "r²SCAN", "program": "dft", "known_error": "These runs use's own PAW data, which differ from the ground state's."}, "notes": ["The gradients are for atoms at rest. Vzz is the tensor's principal value of largest size. A coupling is the size of eQVzz/h, for the isotope's tabulated quadrupole moment Q (Stone, IAEA, INDC(NDS)-0833, 2021). A site's number counts its element's sites in the structure's order.", "Spin–orbit coupling is left out, which can move the gradients at and beside Yb, Au and In. In our tests it moved some heavy elements' by next to nothing, and Bi's in Bi₂Se₃ by over half.", "The remaining notes are on the crystal's structure and ground state.", "r²SCAN binds trivalent Yb too weakly, by about 0.6 eV for each Yb atom beyond its usual error, and divalent YbCl₂ by 0.4, in our tests against measurement. It also puts Yb's filled 4f levels too high, which narrows the gap of a compound of divalent Yb or closes it."], "caution": "Some of these results are doubtful; see the notes after them.", "values": {"sites": {"Yb": {"Vzz_1e21_V_per_m2": null}, "Au1": {"Vzz_1e21_V_per_m2": 7.31, "asymmetry": 0.0, "Vzz_axis": "along c", "isotope": "197Au", "quadrupole_coupling_size_MHz": 96.7, "highest_NQR_line_MHz": 48.3}, "Au2": {"Vzz_1e21_V_per_m2": 27.5, "asymmetry": 0.0, "Vzz_axis": "along c", "isotope": "197Au", "quadrupole_coupling_size_MHz": 364, "highest_NQR_line_MHz": 182}, "In": {"Vzz_1e21_V_per_m2": -4.76, "asymmetry": 0.15, "isotope": "115In", "quadrupole_coupling_size_MHz": 88.8, "highest_NQR_line_MHz": 14.8}}}, "structure": {"cell": {"a": 7.733, "c": 3.998}, "sites": [["Yb", "3f", 0.4061, 0, 0], ["Au", "1a", 0, 0, 0], ["Au", "2d", "1/3", "2/3", 0.5], ["In", "3g", 0.7397, 0, 0.5]], "relaxed_in": "r²SCAN", "starting_structure": "a measured one from the Crystallography Open Database"}, "ground_state": {"method": "r²SCAN", "program": "dft", "energy_above_hull_meV_per_atom": 0, "magnetic_order": "none"}, "notes_on_the_results": {"notes": ["In 10²¹ V/m², Vzz comes out as +4.26 (asymmetry 0.10) at Yb. That isn't given as a value, since the f shell may be partly filled, and this calculation can't be relied on for which of its orbitals are filled.", "At Au1, a coarser mesh of k-points changes the gradient by 10%.", "By Löwdin's projections in the DFT code, Au1's d orbitals hold 9.57 electrons, and dxy + dx²−y² − (dxz + dyz)/2 − dz² is +0.02, with z along the axis of Vzz; Au2's d orbitals hold 9.59 electrons, and dxy + dx²−y² − (dxz + dyz)/2 − dz² is −0.01, with z along the axis of Vzz. These counts move charge from anions to cations, so they compare only between sites with like neighbours, and to about 0.03 electron. A positive imbalance makes Vzz more positive, but uneven p orbitals, which aren't counted, often outweigh it.", "The gradient at Au1 and Au2 is less sure than the known error says. Those of linear gold(I) were 11 to 38% too small, and those of square-planar gold(III) up to 1.9 mm/s off, most of all where the measured one is near zero.", "At In, a coarser mesh of k-points may change the gradient by up to a quarter, or by 0.04 × 10²¹ V/m² where it is small.", "The remaining notes are on the crystal's structure and ground state.", "Learned potentials relaxed some other structures of this formula and put them higher, and DFT didn't calculate them, so one may still be lower.", "Spin–orbit coupling takes the ground state's density of states at the Fermi level from 0.95 to 1.69 per eV per atom. So large a change may come from a sharp peak, and is then unreliable."]}, "run_times": {"this_property": ["r²SCAN single point with electric field gradients (9 atoms, 2,541 k-points): 2.1 min on 4 vCPUs (Intel Xeon).", "r²SCAN single point with electric field gradients on a coarser k-mesh as a check (9 atoms, 1,296 k-points): 70 s on 4 vCPUs (Intel Xeon).", "r²SCAN single point (9 atoms, 637 k-points): 75 s on 4 vCPUs (AMD EPYC).", "Together these used 18 vCPU-minutes."]}}